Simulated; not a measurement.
{"fragment": "CH3N(CH3)CHC(CH2)O", "formula": "C5H9NO", "face": "NiSi(010)", "about": "Part of a network of reactions for the thermal atomic layer deposition of NiSi on itself. The slab was cut from the crystal at rev-vdW-DF2's lattice (a = 5.156, b = 3.364, c = 5.600 Å), and is 6.7 Å thick, with its lowest 40% of atoms held and Ni and Si outermost. In rev-vdW-DF2 its surface energy is 16% above that of the lowest face that was tried, (111), at chemical potentials midway between those of the film's equilibria with its two neighbouring solids. In rev-vdW-DF2's tests of this slab with Cl, CO and an adatom, a finer k-mesh than the energies' moved an energy of adsorption by up to 0.01 eV (0.9%), a wider cell (where the site was the same) by 0.05 eV (3.9%), and more held layers by 0.03 eV (2.3%), where the percentages are of those energies' mean size. Large adsorbates in the wide cell also shift the top atoms sideways, by up to 0.5 Å, which those tests don't cover. ", "method": "Plane-wave PAW DFT. rev-vdW-DF2 made the structures and vibrations, from starts that learned potentials proposed, and r²SCAN+rVV10, optB88-vdW and RPBE are single points on those structures. optB88-vdW is close kin to rev-vdW-DF2, so their agreement shows little, and RPBE has no dispersion, so it binds large fragments too weakly. A star marks what is adsorbed. Each fragment is alone in its cell on a clean face, where a film that grows is crowded and rough. Energies are electronic, with no zero-point energy unless they say so. The slab is Ni40Si40, with its lowest 32 atoms held, in a cell of 1.16 nm² by 25 Å, with a dipole correction. Its k-mesh is 2×2 shifted for structures and 3×3 shifted for energies, which are extrapolated from a Gaussian smearing of 0.2 eV. Each energy had a search for lower electronic states. rev-vdW-DF2's also tested for a magnet, and the other methods have spin only where it found one. Free molecules and solids were relaxed in rev-vdW-DF2 too, in cells and meshes of their own, and each method has one cutoff for them and the slab. Atoms count as bonded within 1.22 times the sum of their covalent radii plus 0.1 Å, and hollows of different stacking aren't told apart. Wavenumbers are with the slab held still, so by the reduced mass the stretch of a bond to one of its atoms is too low, by up to about half where that atom is much the lighter.", "search": "The learned potential PET-MAD relaxed 112 starts, which were made by docking it at random sites. It then tried 96 changes to the lowest. Another learned potential relaxed 144 more starts. DFT relaxed 5 of the proposed structures.", "known_errors": ["Against 9 binding energies of H, O and small molecules on Ru, Rh and Ir, derived from measurements, the mean absolute error was 0.33 eV (29% of the mean size) in rev-vdW-DF2, 0.49 (43%) in r²SCAN+rVV10, 0.33 (29%) in optB88-vdW and 0.29 (25%) in RPBE. In rev-vdW-DF2, all of them were too strong. RPBE's error is mostly that of NH₃ and two alkanes, which it binds too weakly or not at all. In rev-vdW-DF2, 7 differences between them of over 0.2 eV (0.61 on average) were 25% off, and 100% had the right sign. So rev-vdW-DF2 missed our pass mark (0.2 eV and 25%, with differences under 50% off and 85% right in sign). Trends between faces are barely tested. No measured case had a halogen, a precursor or a large ligand, or was on Mo or a compound.", "A random 75 early fragments were searched again, about three times as hard and from another seed. In rev-vdW-DF2 that found a state over 0.1 eV lower (3% of a mean formation energy) in 6 of them, by at most 0.8 eV. The larger ones among them had had about 50 to 65 starts on PET-MAD, where later ones have 112."], "formation_energy_eV": {"reaction": "5 CH4(g) + H2O(g) + NH3(g) → CH3N(CH3)CHC(CH2)O* + 8 H2(g)", "rev-vdW-DF2": 3.35, "r²SCAN+rVV10": 3.62, "optB88-vdW": 3.26, "RPBE": 5.98, "range": "2.72 eV, 67% of their mean size (0.36 eV without RPBE)", "signs": "agree"}, "in_rev-vdW-DF2": {"bonded": "C to 1 Si; O to 1 Si; C to 1 Ni; N to 1 Si", "bonds_to_the_slab_Å": {"C1–Si(s)": [2.0], "O5–Si(s)": [1.71], "C6–Ni(s)": [2.25], "N8–Si(s)": [2.06]}, "own_bonds_Å": {"C1–C4": 1.47, "C4–O5": 1.34, "C4–C6": 1.39, "C6–N8": 1.5, "N8–C9": 1.49, "N8–C13": 1.5}, "bader_charge_e": -1.38, "bader_charges_e": {"C1": -0.52, "C4": 0.6, "O5": -1.36, "C6": 0.11, "N8": -1.1, "C9": 0.27, "C13": 0.28}, "work_function_eV": {"clean": 5.01, "with_it": 3.77}, "d_band_centre_of_the_bonded_atoms_when_clean_eV": -1.77, "largest_move_of_a_slab_atom_Å": 0.28, "poses_and_their_eV_above_it_on_the_structures_mesh": [["C to 1 Si; O to 1 Si; C to 1 Ni; N to 1 Si", 0.0], ["C to 1 Ni; C to 1 Ni and 1 Si; O to 1 Si; C to 1 Si; N to 1 Si", 0.18], ["C to 1 Si (×2); O to 1 Si; C to 1 Ni; N to 1 Ni", 0.28], ["C to 1 Si; O to 1 Si; C to 1 Ni", 0.32], ["C to 1 Si; O to 1 Si; N to 1 Ni", 0.38]], "structure_Å": "C1 0.00 0.00 1.92; H2 -0.85 0.51 2.40; H3 0.93 0.23 2.45; C4 -0.28 -1.45 1.85; O5 -1.53 -1.76 1.49; C6 0.61 -2.50 2.04; H7 1.52 -2.36 2.62; N8 0.09 -3.91 2.04; C9 1.12 -4.76 2.71; H10 1.14 -4.51 3.78; H11 2.10 -4.57 2.26; H12 0.86 -5.82 2.57; C13 -1.21 -4.17 2.74; H14 -2.05 -3.79 2.16; H15 -1.31 -5.26 2.84; H16 -1.19 -3.70 3.73; Si(s) 0.26 0.79 0.11; Si(s) -2.18 -1.58 -0.08; Ni(s) 1.67 -2.42 0.05; Si(s) 0.23 -4.19 0.01"}, "run_times": ["a search for a fragment's poses with the learned potential PET-MAD (96 atoms): 652 s on 16 vCPUs (Intel Xeon).", "relaxations with a learned potential, and not DFT (96 atoms): 23 s on one shared H100.", "rev-vdW-DF2 relaxation of a slab, 6 runs (80 to 96 atoms): 40 to 415 s each on 16 vCPUs (AMD EPYC, Intel Xeon).", "rev-vdW-DF2 single point on a slab, with a search for lower electronic states, 3 runs (80 to 96 atoms): 38 to 545 s each on 16 vCPUs (AMD EPYC, Intel Xeon).", "r²SCAN+rVV10 single point on a slab, with a search for lower electronic states, 2 runs (80 to 96 atoms): 216 to 477 s each on 16 vCPUs (AMD EPYC, Intel Xeon).", "optB88-vdW single point on a slab, with a search for lower electronic states, 2 runs (80 to 96 atoms): 35 to 315 s each on 16 vCPUs (AMD EPYC, Intel Xeon).", "RPBE single point on a slab, with a search for lower electronic states, 2 runs (80 to 96 atoms): 28 to 63 s each on 16 vCPUs (AMD EPYC).", "rev-vdW-DF2 force constants of an adsorbate by finite differences in the DFT code, 3 runs (96 atoms): 569 to 1,857 s each on 16 vCPUs (Intel Xeon)."]}